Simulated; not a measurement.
{"material": "Mg on Ga₂AsSb(001)", "family": "semiconductors under one contact", "design": {"semiconductor": "Ga2AsSb", "face": "(001)", "contact": "Mg"}, "name": "Mg on Ga₂AsSb(001)", "semiconductor": "Ga2AsSb", "semiconductor_face": "(001)", "contact": "Mg", "contact_structure": "hcp", "contact_space_group": "P6_3/mmc", "spin": "none, so any magnetic order is left out", "terminating_element": null, "segregated_element": null, "method": "Periodic cells of alternating semiconductor and contact, each with two interfaces and its own orientation of the contact, which takes the strain. The learned potential PET-MAD chose each cell's endings and arrangement. Our DFT code then relaxed all but the semiconductor's middle in r²SCAN (PAW, 480 eV). A barrier joins r²SCAN's Fermi level to the bulk's HSE06 band edges through the electrostatic potential in that middle, with spin–orbit coupling in the valence edge. It and the interface energy are means of the cell's two interfaces. The interface energy is against the bulk semiconductor and the strained contact, whose strain energy is the learned potential's, at the chemical potentials given, which are in the middle of any range that is left free, and against the pure element for any added atoms. That with no reservoir has each cell at the potentials that favour it least, of those that the two crystals allow with the difference between the two mixed elements held as given. A relaxation has settled once its forces are under 0.12 eV/Å and the next step promises under 0.03 eV, or once they are under 0.35 eV/Å and two steps have gained under 0.03 eV.", "check_against_measurements": {"summary": "The calculated electron barriers were compared with 84 published values, for cleanly laid metals and a few silicides on 16 semiconductors, and their difference between two semiconductors under one contact was 0.42 eV off (root mean square), or 0.38 eV without two partly finished cases. Diamond, SiC, GaN and ZnO were then set aside, as their barriers had been 0.6 to 1.2 eV off in separate checks of changing the contact, and on the other eleven it was 0.30 eV off, against 0.58 eV for predicting none, with barriers that were 0.16 eV too low on average, and nearly 0.4 eV on ZnS, ZnTe and CdTe. The difference between two contacts on one III–V crystal was worse than predicting none, and so was that between two nitrides or other such compounds on Si or Ge. On Ge, counting a later comparison, six of the seven contacts that were calculated under 0.35 eV measure 0.49 to 0.60. The ordered alloys, InAs, GaSb, AlSb, AlP, BP, BAs, BeTe, CdSe, the polar faces of CdS, compound contacts on any of these but Si and Ge, hole barriers, interface energies and the effect of changing the face are unchecked.", "properties": {"electron barrier": {"bar": "missed, with an error in a change of 0.42 eV, against a bar of 0.40 and 1.50 for predicting no change, once two partly finished cases are counted", "least_change_taken_as_resolved": "0.45 eV"}}, "failed": {"a barrier's change between two contacts on one III–V crystal": "an error in a change of 0.22 eV, against a bar of 0.40 and 0.17 for predicting no change", "a barrier's change between two nitrides or other such compounds on Si or Ge": "an error in a change of 0.36 eV, against a bar of 0.40 and 0.26 for predicting no change"}}, "notes": ["arsenic's chemical potential is against its layers as r²SCAN relaxed them, which lie much further apart than in grey arsenic", "every interface is clean and at 0 K; the search lets the outer 3 to 4 Å of each crystal mix, which for a reactive metal can take up most or all of the contact, as that may be only 11 Å thick", "the search is short and can miss the lowest arrangement, and the barriers have no image lowering or band bending", "the k-mesh is shifted to leave out the zone's centre, so states at a band's very edge aren't sampled; a negative barrier means that the Fermi level lies in the band, and its size is rough", "VASP supplied the band edges' small steps from the k-mesh to the true extrema, and the spin–orbit shift", "the two mixed elements' chemical potentials differ as the energies of formation of GaAs and GaSb do, or as nearly as the contact allows", "Ga₂AsSb is an ordered crystal, which stands for the alloy with equal parts", "a parent compound's calculated gap is 0.2 to 0.4 eV too narrow, so this crystal's is probably narrower than the real alloy's"], "caution": "Some of these results are doubtful; see the notes after them.", "electron_barrier_eV": -0.0, "hole_barrier_eV": 0.41, "hse06_band_gap_eV": 0.41, "interface_energy_J_per_m2": -0.18, "interface_energy_with_no_reservoir_J_per_m2": -0.02, "values_are": "means over the cells", "cells_without_a_result": 0, "barrier_standard_error_eV": 0.08, "barrier_standard_error_is": "from these cells' scatter", "chemical_potentials_against_the_elements_eV": {"Ga": -0.2, "As": -0.63, "Sb": -0.2, "Mg": 0.0}, "cells": [{"contact_face": "(10-11)", "contact_strains_percent": [-0.3, -5.9], "area_angstrom2": 52.3, "formula": "As16Ga22Mg31Sb13", "electron_barrier_eV": 0.19, "hole_barrier_eV": 0.22, "interface_energy_J_per_m2": -0.36, "rough_electron_barriers_at_the_semiconductors_upper_and_lower_faces_from_the_field_in_its_middle_eV": [0.06, 0.32], "depth_of_the_deepest_atom_whose_bonding_differs_from_the_bulks_angstrom": 4.4, "k_mesh": [6, 4, 1], "largest_force_eV_per_angstrom": 0.063, "relaxation_settled": true, "thickest_mixed_layer_angstrom": 4.4, "contact_atoms": 31, "contact_atoms_over_3.6_angstrom_from_the_semiconductors": 12, "structure_from_the_learned_potential": {"lattice_angstrom": [[4.176, 4.176, 0.0], [-8.351, 4.176, 0.0], [-6.012, -0.134, 38.482]], "species": ["Mg", "Mg", "Mg", "Mg", "Mg", "Mg", "As", "Sb", "As", "Mg", "Ga", "Mg", "Mg", "Mg", "As", "As", "Mg", "Ga", "Ga", "Sb", "Sb", "Sb", "Ga", "Ga", "Ga", "As", "As", "As", "Ga", "Ga", "Ga", "Sb", "Sb", "Sb", "Ga", "Ga", "Ga", "As", "As", "As", "Ga", "Ga", "Ga", "Sb", "Sb", "Sb", "Ga", "Ga", "Ga", "As", "As", "As", "Ga", "Ga", "Ga", "Sb", "Sb", "Sb", "Ga", "Mg", "Mg", "Mg", "As", "As", "As", "Mg", "Mg", "Mg", "Mg", "Mg", "Mg", "Mg", "Mg", "Mg", "Mg", "Mg", "Mg", "Mg", "Mg", "Mg", "Mg", "Mg"], "cartesian_positions_angstrom": [[1.401, 5.37, -18.938], [-4.273, 8.19, -18.587], [-1.792, 6.338, -18.445], [-3.646, 3.962, -18.321], [-6.195, 5.839, -18.219], [-0.602, 3.35, -18.005], [0.148, 5.762, -16.634], [-3.972, 6.119, -16.468], [0.337, 1.683, -16.264], [2.397, 4.246, -16.063], [-1.654, 6.523, -14.973], [-0.115, 3.781, -14.659], [-4.766, 4.74, -14.056], [-7.75, 4.377, -14.022], [2.229, 4.028, -13.428], [-2.267, 4.475, -13.373], [-2.089, 2.084, -12.144], [-6.332, 6.054, -12.097], [-2.087, 5.809, -11.375], [0.015, 2.13, -10.339], [-4.354, 6.282, -10.267], [-4.05, 2.125, -10.214], [0.0, 0.08, -8.71], [0.06, 4.164, -8.674], [-4.223, 4.203, -8.632], [-6.294, 4.169, -7.273], [2.115, 4.19, -7.275], [-2.076, 4.178, -7.311], [-2.089, 6.25, -5.913], [-6.262, 6.27, -5.911], [-2.089, 2.105, -5.913], [-4.176, 2.088, -4.326], [-4.176, 6.264, -4.326], [0.0, 2.088, -4.326], [-4.176, 4.176, -2.748], [0.0, 0.0, -2.748], [0.0, 4.176, -2.748], [-6.264, 4.176, -1.374], [2.088, 4.176, -1.374], [-2.088, 4.176, -1.374], [-2.088, 6.264, 0.0], [-6.264, 6.264, 0.0], [-2.088, 2.088, 0.0], [-4.176, 2.088, 1.579], [-4.176, 6.264, 1.579], [0.0, 2.088, 1.579], [-4.176, 4.176, 3.158], [0.0, 0.0, 3.158], [0.0, 4.176, 3.158], [-6.264, 4.176, 4.531], [2.088, 4.176, 4.531], [-2.088, 4.176, 4.531], [-2.164, 6.252, 5.907], [-6.202, 6.261, 5.891], [-2.093, 2.103, 5.922], [0.046, 2.044, 7.47], [-4.19, 6.331, 7.546], [-4.227, 2.092, 7.536], [-4.25, 4.268, 9.142], [0.078, 4.116, 9.3], [-2.046, 2.079, 9.297], [-8.094, 4.148, 9.367], [-2.168, 4.213, 10.72], [-5.996, 4.258, 10.92], [2.137, 4.281, 10.997], [-2.087, 6.264, 12.326], [-2.871, 2.335, 12.414], [0.175, 0.6, 12.469], [-5.543, 6.303, 12.514], [-0.047, 3.768, 12.65], [-3.443, 7.114, 14.863], [2.256, 4.515, 14.868], [-0.46, 5.828, 14.912], [-5.068, 4.614, 15.13], [0.594, 2.023, 15.105], [-2.19, 3.45, 15.2], [-5.495, 6.838, 17.234], [0.184, 4.068, 17.574], [-2.565, 5.545, 17.364], [-7.182, 4.367, 17.668], [-1.545, 1.63, 17.638], [-4.271, 3.036, 17.669]]}, "structure_relaxed_in_r2scan": {"lattice_angstrom": [[4.176, 4.176, 0.0], [-8.351, 4.176, 0.0], [-5.819, -0.178, 38.465]], "species": ["Mg", "Mg", "Mg", "Mg", "Mg", "Mg", "As", "Sb", "As", "Mg", "Ga", "Mg", "Mg", "Mg", "As", "As", "Mg", "Ga", "Ga", "Sb", "Sb", "Sb", "Ga", "Ga", "Ga", "As", "As", "As", "Ga", "Ga", "Ga", "Sb", "Sb", "Sb", "Ga", "Ga", "Ga", "As", "As", "As", "Ga", "Ga", "Ga", "Sb", "Sb", "Sb", "Ga", "Ga", "Ga", "As", "As", "As", "Ga", "Ga", "Ga", "Sb", "Sb", "Sb", "Ga", "Mg", "Mg", "Mg", "As", "As", "As", "Mg", "Mg", "Mg", "Mg", "Mg", "Mg", "Mg", "Mg", "Mg", "Mg", "Mg", "Mg", "Mg", "Mg", "Mg", "Mg", "Mg"], "cartesian_positions_angstrom": [[1.345, 5.392, -18.897], [-4.319, 8.198, -18.573], [-1.757, 6.368, -18.434], [-3.6, 3.958, -18.238], [-6.179, 5.798, -18.192], [-0.587, 3.326, -17.967], [0.17, 5.812, -16.549], [-3.956, 6.131, -16.45], [0.362, 1.662, -16.236], [2.395, 4.247, -16.042], [-1.68, 6.497, -14.901], [-0.097, 3.785, -14.628], [-4.765, 4.696, -14.044], [-7.726, 4.382, -13.969], [2.262, 4.019, -13.424], [-2.272, 4.441, -13.37], [-2.109, 2.057, -12.127], [-6.297, 6.046, -12.088], [-2.088, 5.789, -11.383], [0.023, 2.126, -10.36], [-4.346, 6.275, -10.266], [-4.067, 2.118, -10.204], [-0.0, 0.08, -8.725], [0.053, 4.144, -8.683], [-4.225, 4.192, -8.626], [-6.299, 4.174, -7.274], [2.113, 4.196, -7.286], [-2.077, 4.178, -7.315], [-2.087, 6.251, -5.913], [-6.263, 6.275, -5.913], [-2.089, 2.105, -5.913], [-4.176, 2.088, -4.326], [-4.176, 6.264, -4.326], [0.0, 2.088, -4.326], [-4.176, 4.176, -2.748], [0.0, 0.0, -2.748], [0.0, 4.176, -2.748], [-6.264, 4.176, -1.374], [2.088, 4.176, -1.374], [-2.088, 4.176, -1.374], [-2.088, 6.264, 0.0], [-6.264, 6.264, 0.0], [-2.088, 2.088, 0.0], [-4.176, 2.088, 1.579], [-4.176, 6.264, 1.579], [0.0, 2.088, 1.579], [-4.176, 4.176, 3.158], [0.0, 0.0, 3.158], [0.0, 4.176, 3.158], [-6.264, 4.176, 4.531], [2.088, 4.176, 4.531], [-2.088, 4.176, 4.531], [-2.179, 6.249, 5.894], [-6.215, 6.262, 5.893], [-2.102, 2.106, 5.927], [0.03, 2.072, 7.46], [-4.196, 6.328, 7.533], [-4.25, 2.105, 7.516], [-4.27, 4.266, 9.11], [0.039, 4.152, 9.285], [-2.072, 2.1, 9.277], [-8.121, 4.159, 9.327], [-2.212, 4.228, 10.699], [-6.039, 4.308, 10.878], [2.113, 4.284, 10.96], [-2.043, 6.308, 12.273], [-2.855, 2.338, 12.423], [0.129, 0.603, 12.444], [-5.566, 6.32, 12.515], [-0.073, 3.809, 12.66], [-3.444, 7.15, 14.85], [2.22, 4.511, 14.872], [-0.509, 5.858, 14.882], [-5.04, 4.587, 15.207], [0.614, 1.988, 15.135], [-2.166, 3.41, 15.216], [-5.5, 6.829, 17.294], [0.211, 4.068, 17.522], [-2.529, 5.521, 17.331], [-7.123, 4.3, 17.716], [-1.452, 1.565, 17.674], [-4.17, 2.961, 17.704]]}}, {"contact_face": "(0001)", "contact_strains_percent": [3.2, -3.6], "area_angstrom2": 104.6, "formula": "As30Ga46Mg66Sb26", "electron_barrier_eV": 0.03, "hole_barrier_eV": 0.38, "interface_energy_J_per_m2": -0.22, "depth_of_the_deepest_atom_whose_bonding_differs_from_the_bulks_angstrom": 4.2, "k_mesh": [4, 2, 1], "largest_force_eV_per_angstrom": 0.057, "relaxation_settled": true, "thickest_mixed_layer_angstrom": 4.1, "contact_atoms": 66, "contact_atoms_over_3.6_angstrom_from_the_semiconductors": 24, "structure_from_the_learned_potential": {"lattice_angstrom": [[4.176, 8.351, 0.0], [-8.351, 8.351, 0.0], [-0.463, -4.272, 38.99]], "species": ["Mg", "Mg", "Mg", "Mg", "Mg", "Mg", "Mg", "Mg", "Mg", "Mg", "Mg", "Mg", "As", "As", "As", "Sb", "Sb", "Mg", "As", "Mg", "Mg", "Mg", "Mg", "Mg", "Mg", "Ga", "As", "As", "Mg", "Mg", "Ga", "Mg", "Mg", "Ga", "Ga", "Mg", "Ga", "Ga", "Sb", "Sb", "Sb", "Sb", "Sb", "Sb", "Ga", "Ga", "Ga", "Ga", "Ga", "Ga", "As", "As", "As", "As", "As", "As", "Ga", "Ga", "Ga", "Ga", "Ga", "Ga", "Sb", "Sb", "Sb", "Sb", "Sb", "Sb", "Ga", "Ga", "Ga", "Ga", "Ga", "Ga", "As", "As", "As", "As", "As", "As", "Ga", "Ga", "Ga", "Ga", "Ga", "Ga", "Sb", "Sb", "Sb", "Sb", "Sb", "Sb", "Ga", "Ga", "Ga", "Ga", "Ga", "Ga", "As", "As", "As", "As", "As", "As", "Ga", "Ga", "Ga", "Ga", "Ga", "Ga", "Sb", "Sb", "Sb", "Sb", "Sb", "Sb", "Ga", "Ga", "Ga", "Ga", "Mg", "Mg", "Mg", "Mg", "Mg", "Mg", "As", "As", "As", "As", "As", "As", "Mg", "Mg", "Mg", "Mg", "Mg", "Mg", "Mg", "Mg", "Mg", "Mg", "Mg", "Mg", "Mg", "Mg", "Mg", "Mg", "Mg", "Mg", "Mg", "Mg", "Mg", "Mg", "Mg", "Mg", "Mg", "Mg", "Mg", "Mg", "Mg", "Mg", "Mg", "Mg", "Mg", "Mg", "Mg", "Mg"], "cartesian_positions_angstrom": [[-3.854, 13.213, -18.324], [-4.81, 4.89, -18.345], [-2.032, 10.633, -18.235], [1.074, 10.734, -18.101], [-0.218, 7.884, -18.038], [-0.025, 2.591, -18.062], [-5.364, 10.377, -18.076], [-6.412, 7.443, -17.866], [1.496, 5.165, -17.783], [-3.309, 7.923, -17.871], [-1.736, 5.172, -17.715], [2.995, 8.022, -17.567], [-7.327, 9.291, -16.223], [-3.555, 10.181, -16.128], [0.968, 9.087, -15.965], [-4.382, 6.157, -15.864], [-4.659, 14.065, -15.692], [-2.309, 12.568, -15.63], [-0.132, 4.622, -15.472], [-6.086, 11.508, -15.202], [-1.136, 2.122, -15.018], [-1.27, 9.78, -14.801], [1.326, 6.804, -14.666], [-2.141, 5.785, -14.301], [-4.575, 8.594, -14.252], [-7.442, 8.402, -13.68], [-1.473, 12.046, -13.211], [-2.194, 8.157, -12.942], [-4.367, 12.66, -12.808], [0.375, 4.4, -12.687], [2.801, 9.177, -12.644], [-6.014, 6.253, -12.466], [-2.886, 3.273, -12.352], [-6.198, 10.471, -12.374], [2.148, 6.565, -11.994], [0.216, 8.489, -11.985], [-2.01, 5.947, -11.554], [-2.126, 10.363, -11.521], [0.008, 2.094, -10.591], [-4.008, 14.61, -10.501], [-4.261, 6.273, -10.271], [-4.401, 10.457, -10.311], [0.168, 6.253, -10.088], [0.071, 10.492, -10.034], [-8.25, 8.393, -8.83], [-4.241, 12.599, -8.748], [-4.164, 8.349, -8.69], [-0.011, 4.03, -8.662], [-4.256, 4.303, -8.557], [0.05, 8.372, -8.495], [-2.18, 12.545, -7.277], [-6.25, 8.354, -7.319], [-6.275, 12.509, -7.299], [2.205, 8.348, -7.304], [-2.106, 4.176, -7.282], [-2.099, 8.375, -7.265], [-2.098, 10.464, -5.896], [-6.278, 6.279, -5.909], [-6.257, 10.432, -5.913], [2.096, 6.259, -5.916], [2.097, 10.433, -5.908], [-2.085, 6.272, -5.901], [0.0, 10.439, -4.326], [-4.176, 6.264, -4.326], [-4.176, 10.439, -4.326], [-4.176, 14.615, -4.326], [0.0, 2.088, -4.326], [0.0, 6.264, -4.326], [-4.176, 4.176, -2.748], [-4.176, 8.351, -2.748], [-4.176, 12.527, -2.748], [0.0, 0.0, -2.748], [0.0, 4.176, -2.748], [0.0, 8.351, -2.748], [-2.088, 12.527, -1.374], [-6.264, 8.351, -1.374], [-6.264, 12.527, -1.374], [2.088, 8.351, -1.374], [-2.088, 4.176, -1.374], [-2.088, 8.351, -1.374], [-2.088, 10.439, 0.0], [-6.264, 6.264, 0.0], [-6.264, 10.439, 0.0], [2.088, 6.264, 0.0], [2.088, 10.439, 0.0], [-2.088, 6.264, 0.0], [0.0, 10.439, 1.579], [-4.176, 6.264, 1.579], [-4.176, 10.439, 1.579], [-4.176, 14.615, 1.579], [0.0, 2.088, 1.579], [0.0, 6.264, 1.579], [-4.176, 4.176, 3.158], [-4.176, 8.351, 3.158], [-4.176, 12.527, 3.158], [0.0, 0.0, 3.158], [0.0, 4.176, 3.158], [0.0, 8.351, 3.158], [-2.088, 12.527, 4.531], [-6.264, 8.351, 4.531], [-6.264, 12.527, 4.531], [2.088, 8.351, 4.531], [-2.088, 4.176, 4.531], [-2.088, 8.351, 4.531], [-2.185, 10.442, 5.915], [-6.381, 6.26, 5.897], [-6.244, 10.468, 5.916], [2.16, 6.25, 5.936], [2.117, 10.414, 5.87], [-2.113, 6.283, 5.889], [-0.0, 2.076, 7.515], [-0.003, 10.347, 7.412], [-4.205, 10.619, 7.621], [-4.24, 6.19, 7.428], [-4.181, 14.379, 7.641], [0.003, 6.268, 7.551], [-3.487, 4.066, 8.781], [-0.943, 4.134, 8.851], [-4.242, 8.315, 8.958], [-0.099, 8.385, 9.17], [-6.471, 10.91, 10.06], [2.024, 5.824, 9.756], [-2.78, 10.96, 10.127], [-2.525, 14.128, 10.138], [-0.138, -0.01, 9.274], [-2.435, 5.744, 10.806], [-2.203, 8.375, 10.484], [-6.162, 8.34, 10.595], [-0.549, 12.357, 10.984], [1.82, 8.319, 10.811], [-4.626, 12.616, 11.212], [-0.196, 4.011, 11.313], [1.712, 10.8, 12.026], [-4.589, 10.769, 13.236], [1.88, 5.064, 13.091], [-1.343, 10.821, 13.226], [0.271, 8.021, 13.043], [-2.821, 8.048, 13.127], [3.377, 7.89, 13.155], [-6.037, 8.014, 13.226], [-3.28, 13.568, 13.401], [-4.316, 5.379, 13.301], [0.464, 2.314, 13.453], [-1.224, 5.196, 13.524], [-5.991, 11.864, 15.774], [-4.314, 9.032, 15.75], [-2.594, 6.315, 15.852], [-0.729, 3.545, 16.006], [-7.446, 9.038, 15.929], [-5.757, 6.261, 15.878], [0.316, 11.872, 15.704], [2.001, 9.213, 15.547], [-4.673, 14.639, 15.854], [-2.871, 11.806, 15.819], [-1.124, 9.053, 15.68], [0.65, 6.357, 15.657], [-5.774, 10.261, 18.414], [-4.056, 7.228, 18.287], [-2.257, 4.479, 18.439], [-0.512, 1.763, 18.559], [-2.933, 15.788, 18.53], [-1.183, 12.756, 18.455], [0.543, 10.075, 18.274], [2.244, 7.423, 18.36], [-4.26, 12.949, 18.52], [-2.654, 10.041, 18.296], [-0.861, 7.233, 18.221], [0.978, 4.6, 18.414]]}, "structure_relaxed_in_r2scan": {"lattice_angstrom": [[4.176, 8.351, 0.0], [-8.351, 8.351, 0.0], [-0.473, -4.256, 38.932]], "species": ["Mg", "Mg", "Mg", "Mg", "Mg", "Mg", "Mg", "Mg", "Mg", "Mg", "Mg", "Mg", "As", "As", "As", "Sb", "Sb", "Mg", "As", "Mg", "Mg", "Mg", "Mg", "Mg", "Mg", "Ga", "As", "As", "Mg", "Mg", "Ga", "Mg", "Mg", "Ga", "Ga", "Mg", "Ga", "Ga", "Sb", "Sb", "Sb", "Sb", "Sb", "Sb", "Ga", "Ga", "Ga", "Ga", "Ga", "Ga", "As", "As", "As", "As", "As", "As", "Ga", "Ga", "Ga", "Ga", "Ga", "Ga", "Sb", "Sb", "Sb", "Sb", "Sb", "Sb", "Ga", "Ga", "Ga", "Ga", "Ga", "Ga", "As", "As", "As", "As", "As", "As", "Ga", "Ga", "Ga", "Ga", "Ga", "Ga", "Sb", "Sb", "Sb", "Sb", "Sb", "Sb", "Ga", "Ga", "Ga", "Ga", "Ga", "Ga", "As", "As", "As", "As", "As", "As", "Ga", "Ga", "Ga", "Ga", "Ga", "Ga", "Sb", "Sb", "Sb", "Sb", "Sb", "Sb", "Ga", "Ga", "Ga", "Ga", "Mg", "Mg", "Mg", "Mg", "Mg", "Mg", "As", "As", "As", "As", "As", "As", "Mg", "Mg", "Mg", "Mg", "Mg", "Mg", "Mg", "Mg", "Mg", "Mg", "Mg", "Mg", "Mg", "Mg", "Mg", "Mg", "Mg", "Mg", "Mg", "Mg", "Mg", "Mg", "Mg", "Mg", "Mg", "Mg", "Mg", "Mg", "Mg", "Mg", "Mg", "Mg", "Mg", "Mg", "Mg", "Mg"], "cartesian_positions_angstrom": [[-3.835, 13.215, -18.304], [-4.814, 4.893, -18.354], [-2.042, 10.63, -18.234], [1.075, 10.715, -18.092], [-0.206, 7.862, -18.053], [-0.014, 2.516, -18.064], [-5.34, 10.377, -18.081], [-6.415, 7.453, -17.899], [1.491, 5.12, -17.796], [-3.33, 7.921, -17.903], [-1.718, 5.128, -17.738], [2.992, 7.986, -17.598], [-7.312, 9.244, -16.169], [-3.564, 10.197, -16.091], [0.946, 9.046, -15.95], [-4.32, 6.132, -15.871], [-4.666, 14.029, -15.674], [-2.29, 12.576, -15.628], [-0.129, 4.554, -15.382], [-6.081, 11.461, -15.2], [-1.132, 2.072, -15.034], [-1.296, 9.766, -14.794], [1.335, 6.761, -14.674], [-2.089, 5.838, -14.296], [-4.582, 8.546, -14.278], [-7.361, 8.429, -13.596], [-1.422, 12.024, -13.206], [-2.197, 8.17, -12.902], [-4.422, 12.72, -12.861], [0.405, 4.4, -12.66], [2.856, 9.187, -12.607], [-6.029, 6.226, -12.462], [-2.853, 3.282, -12.356], [-6.212, 10.505, -12.345], [2.15, 6.584, -11.998], [0.25, 8.529, -12.042], [-2.021, 5.948, -11.561], [-2.114, 10.374, -11.511], [-0.005, 2.13, -10.554], [-4.034, 14.625, -10.485], [-4.261, 6.276, -10.254], [-4.398, 10.449, -10.308], [0.163, 6.266, -10.102], [0.081, 10.495, -10.03], [-8.253, 8.405, -8.821], [-4.261, 12.598, -8.758], [-4.166, 8.348, -8.681], [-0.026, 4.047, -8.656], [-4.269, 4.306, -8.55], [0.038, 8.376, -8.502], [-2.195, 12.549, -7.277], [-6.246, 8.352, -7.305], [-6.286, 12.513, -7.291], [2.196, 8.346, -7.302], [-2.118, 4.184, -7.272], [-2.105, 8.379, -7.258], [-2.099, 10.466, -5.898], [-6.278, 6.28, -5.907], [-6.259, 10.43, -5.912], [2.095, 6.259, -5.913], [2.095, 10.431, -5.909], [-2.088, 6.274, -5.899], [0.0, 10.439, -4.326], [-4.176, 6.264, -4.326], [-4.176, 10.439, -4.326], [-4.176, 14.615, -4.326], [0.0, 2.088, -4.326], [0.0, 6.264, -4.326], [-4.176, 4.176, -2.748], [-4.176, 8.351, -2.748], [-4.176, 12.527, -2.748], [0.0, 0.0, -2.748], [0.0, 4.176, -2.748], [0.0, 8.351, -2.748], [-2.088, 12.527, -1.374], [-6.264, 8.351, -1.374], [-6.264, 12.527, -1.374], [2.088, 8.351, -1.374], [-2.088, 4.176, -1.374], [-2.088, 8.351, -1.374], [-2.088, 10.439, 0.0], [-6.264, 6.264, 0.0], [-6.264, 10.439, 0.0], [2.088, 6.264, 0.0], [2.088, 10.439, 0.0], [-2.088, 6.264, 0.0], [0.0, 10.439, 1.579], [-4.176, 6.264, 1.579], [-4.176, 10.439, 1.579], [-4.176, 14.615, 1.579], [0.0, 2.088, 1.579], [0.0, 6.264, 1.579], [-4.176, 4.176, 3.158], [-4.176, 8.351, 3.158], [-4.176, 12.527, 3.158], [0.0, 0.0, 3.158], [0.0, 4.176, 3.158], [0.0, 8.351, 3.158], [-2.088, 12.527, 4.531], [-6.264, 8.351, 4.531], [-6.264, 12.527, 4.531], [2.088, 8.351, 4.531], [-2.088, 4.176, 4.531], [-2.088, 8.351, 4.531], [-2.178, 10.445, 5.922], [-6.398, 6.259, 5.915], [-6.246, 10.472, 5.932], [2.157, 6.245, 5.948], [2.109, 10.406, 5.862], [-2.117, 6.289, 5.879], [-0.018, 2.067, 7.5], [0.003, 10.35, 7.413], [-4.193, 10.605, 7.617], [-4.238, 6.19, 7.401], [-4.197, 14.354, 7.655], [-0.011, 6.295, 7.513], [-3.489, 4.083, 8.773], [-0.912, 4.158, 8.824], [-4.258, 8.304, 8.926], [-0.107, 8.382, 9.162], [-6.484, 10.909, 10.076], [1.935, 5.803, 9.831], [-2.765, 10.938, 10.168], [-2.516, 14.126, 10.185], [-0.166, -0.02, 9.285], [-2.437, 5.732, 10.839], [-2.235, 8.345, 10.43], [-6.17, 8.341, 10.569], [-0.553, 12.349, 11.005], [1.792, 8.316, 10.807], [-4.627, 12.598, 11.186], [-0.178, 4.033, 11.299], [1.735, 10.771, 12.194], [-4.565, 10.793, 13.259], [1.925, 5.068, 13.174], [-1.35, 10.84, 13.25], [0.299, 8.007, 13.076], [-2.791, 8.067, 13.109], [3.392, 7.895, 13.206], [-6.032, 8.027, 13.223], [-3.291, 13.579, 13.42], [-4.312, 5.385, 13.32], [0.47, 2.314, 13.477], [-1.21, 5.184, 13.543], [-5.962, 11.855, 15.805], [-4.299, 9.042, 15.748], [-2.578, 6.334, 15.858], [-0.708, 3.553, 16.022], [-7.426, 9.026, 15.962], [-5.754, 6.279, 15.875], [0.342, 11.886, 15.693], [2.038, 9.222, 15.591], [-4.65, 14.643, 15.89], [-2.842, 11.822, 15.84], [-1.106, 9.066, 15.685], [0.658, 6.376, 15.693], [-5.781, 10.237, 18.386], [-4.072, 7.242, 18.259], [-2.262, 4.494, 18.396], [-0.519, 1.744, 18.516], [-2.944, 15.768, 18.498], [-1.185, 12.759, 18.403], [0.539, 10.084, 18.225], [2.232, 7.446, 18.322], [-4.248, 12.914, 18.501], [-2.666, 10.045, 18.257], [-0.863, 7.247, 18.191], [0.997, 4.616, 18.379]]}}, {"contact_face": "(10-11)", "contact_strains_percent": [0.7, -6.8], "area_angstrom2": 87.2, "formula": "As26Ga40Mg58Sb21", "electron_barrier_eV": -0.03, "hole_barrier_eV": 0.44, "interface_energy_J_per_m2": -0.11, "k_mesh": [6, 2, 1], "largest_force_eV_per_angstrom": 0.07, "relaxation_settled": true, "thickest_mixed_layer_angstrom": 3.6, "contact_atoms": 58, "contact_atoms_over_3.6_angstrom_from_the_semiconductors": 29, "structure_from_the_learned_potential": {"lattice_angstrom": [[4.176, 4.176, 0.0], [-12.527, 8.351, 0.0], [-0.098, 0.414, 40.221]], "species": ["Mg", "Mg", "Mg", "Mg", "Mg", "Mg", "Mg", "Mg", "Mg", "Mg", "As", "Mg", "Mg", "Mg", "Mg", "Mg", "Mg", "Mg", "Mg", "Mg", "As", "As", "As", "As", "Mg", "Ga", "Ga", "Ga", "Ga", "Ga", "Sb", "Sb", "Sb", "Sb", "Sb", "Ga", "Ga", "Ga", "Ga", "Ga", "As", "As", "As", "As", "As", "Ga", "Ga", "Ga", "Ga", "Ga", "Sb", "Sb", "Sb", "Sb", "Sb", "Ga", "Ga", "Ga", "Ga", "Ga", "As", "As", "As", "As", "As", "Ga", "Ga", "Ga", "Ga", "Ga", "Sb", "Sb", "Sb", "Sb", "Sb", "Ga", "Ga", "Ga", "Ga", "Ga", "As", "As", "As", "As", "As", "Ga", "Ga", "Ga", "Ga", "Ga", "Sb", "Sb", "Sb", "Sb", "Sb", "Ga", "Ga", "Ga", "Ga", "Ga", "Mg", "Mg", "As", "As", "As", "As", "Mg", "Mg", "Mg", "Mg", "Mg", "Mg", "Mg", "As", "Sb", "As", "Mg", "Mg", "Mg", "Mg", "Mg", "Mg", "Mg", "Mg", "Mg", "Mg", "Mg", "Mg", "Mg", "Mg", "Mg", "Mg", "Mg", "Mg", "Mg", "Mg", "Mg", "Mg", "Mg", "Mg", "Mg", "Mg", "Mg", "Mg", "Mg"], "cartesian_positions_angstrom": [[-6.053, 5.23, -17.622], [-10.972, 8.665, -17.476], [-0.95, 1.924, -17.424], [-8.504, 6.906, -17.522], [1.952, 3.393, -17.662], [-0.592, 5.078, -17.595], [-5.697, 8.318, -17.671], [-3.245, 6.701, -17.588], [-8.126, 10.03, -17.604], [-3.57, 3.686, -17.001], [-1.333, 3.649, -15.377], [-6.203, 10.476, -15.299], [1.247, 5.499, -15.151], [-3.69, 8.944, -15.088], [-8.699, 11.963, -15.102], [-5.074, 6.295, -15.037], [0.995, 2.21, -14.94], [-1.721, 6.439, -14.939], [-8.333, 8.452, -14.828], [-3.364, 4.034, -13.518], [-10.604, 8.352, -13.417], [-6.04, 8.438, -13.434], [-5.977, 4.47, -13.221], [2.08, 3.978, -13.111], [-0.523, 4.208, -12.748], [-2.14, 6.353, -12.057], [-6.256, 10.471, -11.924], [-2.178, 2.11, -11.917], [-6.205, 6.488, -11.793], [-10.481, 10.237, -11.728], [-8.352, 6.338, -10.302], [-0.079, 6.236, -10.267], [-8.319, 10.388, -10.271], [-4.094, 6.354, -10.267], [-0.101, 2.027, -10.22], [-4.166, 4.207, -8.705], [-4.134, 8.424, -8.677], [-0.026, 4.152, -8.65], [-8.372, 12.465, -8.645], [-8.333, 8.352, -8.642], [-10.439, 8.35, -7.291], [-2.064, 8.386, -7.299], [-6.235, 8.363, -7.295], [2.07, 4.158, -7.283], [-2.105, 4.173, -7.286], [-6.262, 10.442, -5.905], [-2.089, 6.281, -5.914], [-6.256, 6.283, -5.904], [-10.444, 10.431, -5.9], [-2.092, 2.083, -5.906], [-8.351, 6.264, -4.326], [0.0, 6.264, -4.326], [-4.176, 6.264, -4.326], [-8.351, 10.439, -4.326], [0.0, 2.088, -4.326], [-8.351, 8.351, -2.748], [-4.176, 4.176, -2.748], [-4.176, 8.351, -2.748], [0.0, 0.0, -2.748], [0.0, 4.176, -2.748], [-10.439, 8.351, -1.374], [-2.088, 8.351, -1.374], [-6.264, 8.351, -1.374], [2.088, 4.176, -1.374], [-2.088, 4.176, -1.374], [-6.264, 10.439, 0.0], [-2.088, 6.264, 0.0], [-6.264, 6.264, 0.0], [-10.439, 10.439, 0.0], [-2.088, 2.088, 0.0], [-8.351, 6.264, 1.579], [0.0, 6.264, 1.579], [-4.176, 6.264, 1.579], [-8.351, 10.439, 1.579], [0.0, 2.088, 1.579], [-8.351, 8.351, 3.158], [-4.176, 4.176, 3.158], [-4.176, 8.351, 3.158], [0.0, 0.0, 3.158], [0.0, 4.176, 3.158], [-10.439, 8.351, 4.531], [-2.088, 8.351, 4.531], [-6.264, 8.351, 4.531], [2.088, 4.176, 4.531], [-2.088, 4.176, 4.531], [-6.283, 10.432, 5.917], [-2.104, 6.284, 5.92], [-6.246, 6.26, 5.924], [-10.436, 10.434, 5.874], [-2.095, 2.088, 5.882], [-0.005, 2.033, 7.44], [-8.389, 10.401, 7.479], [0.012, 6.26, 7.492], [-4.176, 6.46, 7.593], [-8.34, 6.174, 7.532], [-3.988, 4.277, 8.995], [0.02, 4.07, 9.028], [-8.445, 8.297, 9.079], [4.039, 4.154, 9.053], [-4.138, 8.502, 9.545], [-6.74, 9.834, 10.601], [-6.26, 6.784, 9.994], [-10.541, 8.213, 10.353], [2.037, 4.218, 10.509], [-6.002, 4.132, 10.593], [-2.014, 4.206, 10.579], [0.011, 6.24, 10.808], [-10.294, 10.344, 11.842], [-8.544, 7.45, 12.115], [-1.471, 2.079, 12.09], [-2.665, 6.204, 12.338], [-4.913, 8.378, 12.523], [-6.101, 5.561, 12.831], [-7.942, 9.884, 13.06], [0.098, 6.097, 13.706], [0.486, 1.542, 13.721], [-11.196, 7.549, 14.741], [-8.313, 5.614, 15.04], [-1.683, 7.773, 15.255], [-4.651, 6.676, 15.219], [-9.779, 10.304, 15.144], [-2.793, 4.296, 15.07], [-1.588, 1.16, 15.238], [0.158, 3.649, 15.304], [-7.136, 8.447, 15.099], [-8.03, 10.624, 17.632], [1.956, 3.953, 17.783], [-0.53, 5.722, 17.728], [-3.027, 7.351, 17.873], [-5.51, 8.988, 17.704], [-9.294, 7.83, 17.257], [0.75, 1.133, 17.557], [-1.707, 2.905, 17.691], [-4.245, 4.558, 17.752], [-6.745, 6.211, 17.539], [-9.961, 10.031, 20.019], [0.045, 3.354, 20.139], [-2.506, 4.988, 20.234], [-5.023, 6.67, 20.014], [-7.525, 8.311, 19.94], [-10.466, 6.968, 20.161], [-0.413, 0.303, 20.263], [-2.921, 1.97, 20.342], [-5.43, 3.603, 20.422], [-7.976, 5.261, 20.24]]}, "structure_relaxed_in_r2scan": {"lattice_angstrom": [[4.176, 4.176, 0.0], [-12.527, 8.351, 0.0], [-0.034, 0.406, 40.258]], "species": ["Mg", "Mg", "Mg", "Mg", "Mg", "Mg", "Mg", "Mg", "Mg", "Mg", "As", "Mg", "Mg", "Mg", "Mg", "Mg", "Mg", "Mg", "Mg", "Mg", "As", "As", "As", "As", "Mg", "Ga", "Ga", "Ga", "Ga", "Ga", "Sb", "Sb", "Sb", "Sb", "Sb", "Ga", "Ga", "Ga", "Ga", "Ga", "As", "As", "As", "As", "As", "Ga", "Ga", "Ga", "Ga", "Ga", "Sb", "Sb", "Sb", "Sb", "Sb", "Ga", "Ga", "Ga", "Ga", "Ga", "As", "As", "As", "As", "As", "Ga", "Ga", "Ga", "Ga", "Ga", "Sb", "Sb", "Sb", "Sb", "Sb", "Ga", "Ga", "Ga", "Ga", "Ga", "As", "As", "As", "As", "As", "Ga", "Ga", "Ga", "Ga", "Ga", "Sb", "Sb", "Sb", "Sb", "Sb", "Ga", "Ga", "Ga", "Ga", "Ga", "Mg", "Mg", "As", "As", "As", "As", "Mg", "Mg", "Mg", "Mg", "Mg", "Mg", "Mg", "As", "Sb", "As", "Mg", "Mg", "Mg", "Mg", "Mg", "Mg", "Mg", "Mg", "Mg", "Mg", "Mg", "Mg", "Mg", "Mg", "Mg", "Mg", "Mg", "Mg", "Mg", "Mg", "Mg", "Mg", "Mg", "Mg", "Mg", "Mg", "Mg", "Mg", "Mg"], "cartesian_positions_angstrom": [[-6.039, 5.194, -17.591], [-10.956, 8.617, -17.474], [-0.971, 1.889, -17.44], [-8.472, 6.868, -17.482], [1.901, 3.382, -17.704], [-0.612, 5.065, -17.625], [-5.708, 8.323, -17.671], [-3.262, 6.677, -17.587], [-8.16, 10.024, -17.619], [-3.563, 3.639, -16.98], [-1.301, 3.65, -15.445], [-6.214, 10.466, -15.298], [1.205, 5.456, -15.178], [-3.67, 8.954, -15.029], [-8.7, 12.012, -15.062], [-5.098, 6.309, -15.034], [1.047, 2.229, -14.972], [-1.679, 6.46, -14.939], [-8.341, 8.454, -14.792], [-3.387, 3.995, -13.578], [-10.608, 8.368, -13.381], [-6.036, 8.456, -13.396], [-5.951, 4.487, -13.161], [2.063, 4.0, -13.064], [-0.543, 4.235, -12.823], [-2.146, 6.353, -12.065], [-6.25, 10.485, -11.906], [-2.15, 2.14, -11.895], [-6.201, 6.507, -11.763], [-10.479, 10.25, -11.709], [-8.352, 6.326, -10.279], [-0.07, 6.242, -10.268], [-8.316, 10.397, -10.255], [-4.082, 6.349, -10.249], [-0.088, 2.027, -10.192], [-4.168, 4.202, -8.705], [-4.128, 8.409, -8.663], [-0.016, 4.163, -8.656], [-8.369, 12.47, -8.634], [-8.332, 8.35, -8.636], [-10.436, 8.345, -7.281], [-2.06, 8.388, -7.285], [-6.234, 8.365, -7.289], [2.072, 4.157, -7.273], [-2.101, 4.173, -7.284], [-6.261, 10.44, -5.904], [-2.088, 6.275, -5.918], [-6.253, 6.286, -5.904], [-10.445, 10.426, -5.901], [-2.092, 2.084, -5.909], [-8.351, 6.264, -4.326], [0.0, 6.264, -4.326], [-4.176, 6.264, -4.326], [-8.351, 10.439, -4.326], [0.0, 2.088, -4.326], [-8.351, 8.351, -2.748], [-4.176, 4.176, -2.748], [-4.176, 8.351, -2.748], [0.0, 0.0, -2.748], [0.0, 4.176, -2.748], [-10.439, 8.351, -1.374], [-2.088, 8.351, -1.374], [-6.264, 8.351, -1.374], [2.088, 4.176, -1.374], [-2.088, 4.176, -1.374], [-6.264, 10.439, 0.0], [-2.088, 6.264, 0.0], [-6.264, 6.264, 0.0], [-10.439, 10.439, 0.0], [-2.088, 2.088, 0.0], [-8.351, 6.264, 1.579], [0.0, 6.264, 1.579], [-4.176, 6.264, 1.579], [-8.351, 10.439, 1.579], [0.0, 2.088, 1.579], [-8.351, 8.351, 3.158], [-4.176, 4.176, 3.158], [-4.176, 8.351, 3.158], [0.0, 0.0, 3.158], [0.0, 4.176, 3.158], [-10.439, 8.351, 4.531], [-2.088, 8.351, 4.531], [-6.264, 8.351, 4.531], [2.088, 4.176, 4.531], [-2.088, 4.176, 4.531], [-6.264, 10.431, 5.92], [-2.085, 6.282, 5.907], [-6.251, 6.256, 5.923], [-10.428, 10.435, 5.878], [-2.093, 2.087, 5.886], [-0.001, 2.029, 7.432], [-8.372, 10.399, 7.467], [0.015, 6.268, 7.492], [-4.15, 6.434, 7.533], [-8.334, 6.172, 7.512], [-3.995, 4.291, 8.998], [0.009, 4.068, 9.02], [-8.43, 8.295, 9.073], [4.052, 4.149, 9.05], [-4.17, 8.431, 9.454], [-6.698, 9.838, 10.561], [-6.271, 6.809, 10.093], [-10.516, 8.212, 10.345], [2.036, 4.215, 10.483], [-6.036, 4.149, 10.547], [-2.024, 4.231, 10.581], [-0.012, 6.24, 10.805], [-10.274, 10.351, 11.823], [-8.547, 7.464, 12.194], [-1.467, 2.068, 12.052], [-2.704, 6.252, 12.363], [-5.054, 8.409, 12.593], [-6.133, 5.536, 12.83], [-7.912, 9.92, 13.023], [0.143, 6.074, 13.667], [0.483, 1.537, 13.691], [-11.236, 7.552, 14.778], [-8.354, 5.635, 15.095], [-1.677, 7.714, 15.259], [-4.665, 6.676, 15.247], [-9.803, 10.317, 15.13], [-2.835, 4.276, 15.078], [-1.6, 1.147, 15.207], [0.126, 3.643, 15.287], [-7.19, 8.493, 15.14], [-8.016, 10.632, 17.652], [1.962, 3.951, 17.775], [-0.504, 5.744, 17.733], [-3.02, 7.37, 17.922], [-5.499, 8.985, 17.776], [-9.346, 7.855, 17.294], [0.688, 1.171, 17.52], [-1.756, 2.943, 17.674], [-4.303, 4.579, 17.766], [-6.804, 6.248, 17.607], [-9.975, 10.019, 20.006], [0.025, 3.366, 20.134], [-2.521, 5.006, 20.244], [-5.065, 6.698, 20.044], [-7.552, 8.311, 19.974], [-10.415, 6.926, 20.218], [-0.374, 0.287, 20.264], [-2.885, 1.961, 20.363], [-5.378, 3.59, 20.477], [-7.897, 5.233, 20.29]]}}, {"contact_face": "(10-10)", "contact_strains_percent": [-2.2, -6.8], "area_angstrom2": 104.6, "formula": "As26Ga40Mg62Sb24", "electron_barrier_eV": -0.19, "hole_barrier_eV": 0.6, "interface_energy_J_per_m2": -0.03, "rough_electron_barriers_at_the_semiconductors_upper_and_lower_faces_from_the_field_in_its_middle_eV": [-0.25, -0.13], "depth_of_the_deepest_atom_whose_bonding_differs_from_the_bulks_angstrom": 4.3, "k_mesh": [4, 2, 1], "largest_force_eV_per_angstrom": 0.078, "relaxation_settled": true, "thickest_mixed_layer_angstrom": 3.5, "contact_atoms": 62, "contact_atoms_over_3.6_angstrom_from_the_semiconductors": 27, "structure_from_the_learned_potential": {"lattice_angstrom": [[4.176, 4.176, 0.0], [-12.527, 12.527, 0.0], [2.987, -1.079, 35.397]], "species": ["Mg", "Mg", "Mg", "Mg", "Mg", "Mg", "Mg", "As", "As", "Mg", "Mg", "Mg", "Mg", "Mg", "Mg", "Mg", "Mg", "Mg", "Mg", "Mg", "Sb", "Sb", "Mg", "Sb", "Sb", "Sb", "Mg", "Sb", "Ga", "Ga", "Ga", "Ga", "Ga", "Ga", "As", "As", "As", "As", "As", "As", "Ga", "Ga", "Ga", "Ga", "Ga", "Ga", "Sb", "Sb", "Sb", "Sb", "Sb", "Sb", "Ga", "Ga", "Ga", "Ga", "Ga", "Ga", "As", "As", "As", "As", "As", "As", "Ga", "Ga", "Ga", "Ga", "Ga", "Ga", "Sb", "Sb", "Sb", "Sb", "Sb", "Sb", "Ga", "Ga", "Ga", "Ga", "Ga", "Ga", "As", "As", "As", "As", "As", "As", "Ga", "Ga", "Ga", "Ga", "Ga", "Ga", "Sb", "Sb", "Sb", "Sb", "Sb", "Sb", "Ga", "Ga", "Ga", "Ga", "Mg", "Mg", "Mg", "Mg", "As", "As", "As", "Mg", "As", "Mg", "As", "Mg", "As", "Mg", "Mg", "Mg", "Mg", "Mg", "Mg", "Mg", "Mg", "Mg", "Mg", "Mg", "Mg", "Mg", "Mg", "Mg", "Mg", "Mg", "Mg", "Mg", "Mg", "Mg", "Mg", "Mg", "Mg", "Mg", "Mg", "Mg", "Mg", "Mg", "Mg", "Mg", "Mg", "Mg", "Mg", "Mg"], "cartesian_positions_angstrom": [[-1.929, 4.609, -14.871], [-4.93, 4.935, -15.631], [-6.748, 10.573, -15.45], [-3.754, 9.914, -14.968], [-9.681, 11.308, -14.847], [1.132, 4.18, -14.533], [-8.406, 16.122, -14.267], [-6.113, 8.36, -14.001], [-1.998, 8.718, -13.336], [-1.113, 2.216, -13.298], [-0.043, 6.901, -13.396], [-7.716, 13.044, -13.279], [-4.748, 12.754, -13.803], [-10.58, 14.132, -12.83], [-3.793, 6.822, -13.556], [-6.188, 10.368, -12.329], [-6.483, 6.79, -11.969], [-10.306, 11.249, -11.95], [2.082, 4.281, -11.337], [-2.058, 8.184, -10.76], [-8.494, 14.572, -10.526], [0.008, 2.156, -10.564], [-1.997, 4.539, -11.515], [0.136, 6.296, -10.418], [-8.221, 10.406, -10.272], [-4.273, 10.401, -10.177], [-6.199, 12.688, -10.534], [-4.164, 6.263, -10.359], [-8.339, 16.72, -8.822], [-8.456, 12.564, -8.67], [-0.024, 4.176, -8.718], [-4.224, 8.285, -8.587], [-8.248, 8.333, -8.558], [0.075, 8.334, -8.632], [-6.283, 12.576, -7.309], [-10.499, 12.549, -7.316], [-2.068, 8.328, -7.294], [-6.236, 8.33, -7.177], [2.099, 4.184, -7.366], [-2.054, 4.173, -7.27], [-6.266, 10.488, -5.893], [-10.446, 10.468, -5.908], [-2.081, 6.259, -5.892], [-6.262, 6.219, -5.871], [-10.443, 14.647, -5.925], [2.089, 6.234, -5.914], [-4.176, 10.439, -4.326], [-8.351, 10.439, -4.326], [0.0, 6.264, -4.326], [-4.176, 6.264, -4.326], [-8.351, 14.615, -4.326], [0.0, 2.088, -4.326], [-8.351, 8.351, -2.748], [-8.351, 12.527, -2.748], [-4.176, 4.176, -2.748], [-4.176, 8.351, -2.748], [0.0, 0.0, -2.748], [0.0, 4.176, -2.748], [-6.264, 12.527, -1.374], [-10.439, 12.527, -1.374], [-2.088, 8.351, -1.374], [-6.264, 8.351, -1.374], [2.088, 4.176, -1.374], [-2.088, 4.176, -1.374], [-6.264, 10.439, 0.0], [-10.439, 10.439, 0.0], [-2.088, 6.264, 0.0], [-6.264, 6.264, 0.0], [-10.439, 14.615, 0.0], [2.088, 6.264, 0.0], [-4.176, 10.439, 1.579], [-8.351, 10.439, 1.579], [0.0, 6.264, 1.579], [-4.176, 6.264, 1.579], [-8.351, 14.615, 1.579], [0.0, 2.088, 1.579], [-8.351, 8.351, 3.158], [-8.351, 12.527, 3.158], [-4.176, 4.176, 3.158], [-4.176, 8.351, 3.158], [0.0, 0.0, 3.158], [0.0, 4.176, 3.158], [-6.264, 12.527, 4.531], [-10.439, 12.527, 4.531], [-2.088, 8.351, 4.531], [-6.264, 8.351, 4.531], [2.088, 4.176, 4.531], [-2.088, 4.176, 4.531], [-6.242, 10.433, 5.884], [-10.406, 10.441, 5.867], [-2.058, 6.282, 5.923], [-6.287, 6.256, 5.884], [-10.463, 14.621, 5.888], [2.043, 6.267, 5.921], [-8.327, 10.385, 7.463], [-8.313, 14.582, 7.491], [-4.19, 10.396, 7.508], [-4.214, 6.217, 7.516], [0.005, 2.292, 7.593], [-0.019, 6.035, 7.641], [-4.21, 12.484, 9.06], [-8.16, 12.445, 9.042], [-4.415, 8.31, 9.108], [0.321, 0.041, 9.022], [2.008, 2.406, 9.534], [-2.13, 5.81, 9.52], [-2.072, 2.23, 9.59], [-0.514, 8.299, 9.276], [-6.189, 12.488, 10.586], [-10.1, 12.558, 10.63], [-6.462, 8.269, 10.642], [-4.746, 10.186, 11.567], [-2.638, 8.23, 10.919], [-8.019, 10.474, 11.607], [2.85, 4.282, 10.999], [-7.53, 14.776, 11.497], [-2.874, 4.117, 11.355], [-5.003, 6.138, 11.796], [-1.75, 6.28, 12.643], [1.388, 5.819, 12.687], [0.419, 1.036, 12.769], [-6.073, 12.636, 13.312], [-9.193, 12.914, 13.26], [-7.168, 7.913, 13.305], [-2.734, 8.937, 13.801], [2.27, 3.155, 14.209], [-0.706, 3.714, 13.95], [-3.828, 4.227, 14.192], [-5.346, 10.028, 14.688], [-8.341, 10.53, 14.8], [-7.262, 15.188, 14.603], [-6.533, 12.77, 16.365], [-3.545, 12.088, 16.246], [-9.598, 13.214, 16.195], [1.02, 5.76, 15.654], [-0.121, 1.125, 15.75], [-1.939, 6.478, 15.644], [-4.942, 6.91, 15.174], [-7.83, 15.408, 17.682], [-8.942, 10.782, 17.951], [1.611, 3.27, 17.364], [-0.176, 8.612, 17.337], [-1.381, 3.772, 16.892], [-3.21, 9.082, 16.88], [-5.979, 10.099, 17.657], [-7.189, 12.991, 19.433], [-4.262, 12.3, 19.159], [2.318, 0.871, 19.185], [0.294, 5.857, 18.657], [3.414, 5.443, 18.837], [-2.6, 6.677, 18.737], [-5.626, 7.114, 18.422]]}, "structure_relaxed_in_r2scan": {"lattice_angstrom": [[4.176, 4.176, 0.0], [-12.527, 12.527, 0.0], [2.975, -0.994, 35.501]], "species": ["Mg", "Mg", "Mg", "Mg", "Mg", "Mg", "Mg", "As", "As", "Mg", "Mg", "Mg", "Mg", "Mg", "Mg", "Mg", "Mg", "Mg", "Mg", "Mg", "Sb", "Sb", "Mg", "Sb", "Sb", "Sb", "Mg", "Sb", "Ga", "Ga", "Ga", "Ga", "Ga", "Ga", "As", "As", "As", "As", "As", "As", "Ga", "Ga", "Ga", "Ga", "Ga", "Ga", "Sb", "Sb", "Sb", "Sb", "Sb", "Sb", "Ga", "Ga", "Ga", "Ga", "Ga", "Ga", "As", "As", "As", "As", "As", "As", "Ga", "Ga", "Ga", "Ga", "Ga", "Ga", "Sb", "Sb", "Sb", "Sb", "Sb", "Sb", "Ga", "Ga", "Ga", "Ga", "Ga", "Ga", "As", "As", "As", "As", "As", "As", "Ga", "Ga", "Ga", "Ga", "Ga", "Ga", "Sb", "Sb", "Sb", "Sb", "Sb", "Sb", "Ga", "Ga", "Ga", "Ga", "Mg", "Mg", "Mg", "Mg", "As", "As", "As", "Mg", "As", "Mg", "As", "Mg", "As", "Mg", "Mg", "Mg", "Mg", "Mg", "Mg", "Mg", "Mg", "Mg", "Mg", "Mg", "Mg", "Mg", "Mg", "Mg", "Mg", "Mg", "Mg", "Mg", "Mg", "Mg", "Mg", "Mg", "Mg", "Mg", "Mg", "Mg", "Mg", "Mg", "Mg", "Mg", "Mg", "Mg", "Mg", "Mg"], "cartesian_positions_angstrom": [[-1.922, 4.565, -14.845], [-4.915, 4.89, -15.633], [-6.716, 10.537, -15.456], [-3.736, 9.948, -14.93], [-9.673, 11.27, -14.89], [1.153, 4.134, -14.53], [-8.394, 16.068, -14.296], [-6.167, 8.326, -14.036], [-2.0, 8.69, -13.321], [-1.095, 2.174, -13.251], [-0.04, 6.863, -13.356], [-7.733, 12.992, -13.282], [-4.769, 12.704, -13.828], [-10.561, 14.096, -12.798], [-3.781, 6.768, -13.585], [-6.139, 10.345, -12.343], [-6.484, 6.781, -11.976], [-10.298, 11.21, -11.982], [2.055, 4.266, -11.336], [-2.061, 8.161, -10.754], [-8.488, 14.615, -10.509], [-0.013, 2.175, -10.524], [-2.013, 4.537, -11.516], [0.148, 6.307, -10.393], [-8.206, 10.422, -10.276], [-4.261, 10.416, -10.151], [-6.2, 12.692, -10.559], [-4.171, 6.264, -10.354], [-8.325, 16.732, -8.811], [-8.46, 12.586, -8.686], [-0.057, 4.174, -8.714], [-4.241, 8.292, -8.586], [-8.24, 8.359, -8.563], [0.073, 8.326, -8.625], [-6.274, 12.587, -7.311], [-10.487, 12.563, -7.292], [-2.081, 8.342, -7.292], [-6.244, 8.343, -7.16], [2.091, 4.198, -7.369], [-2.072, 4.184, -7.235], [-6.265, 10.504, -5.902], [-10.443, 10.473, -5.914], [-2.082, 6.274, -5.894], [-6.264, 6.221, -5.877], [-10.44, 14.666, -5.934], [2.085, 6.23, -5.918], [-4.176, 10.439, -4.326], [-8.351, 10.439, -4.326], [0.0, 6.264, -4.326], [-4.176, 6.264, -4.326], [-8.351, 14.615, -4.326], [0.0, 2.088, -4.326], [-8.351, 8.351, -2.748], [-8.351, 12.527, -2.748], [-4.176, 4.176, -2.748], [-4.176, 8.351, -2.748], [0.0, 0.0, -2.748], [0.0, 4.176, -2.748], [-6.264, 12.527, -1.374], [-10.439, 12.527, -1.374], [-2.088, 8.351, -1.374], [-6.264, 8.351, -1.374], [2.088, 4.176, -1.374], [-2.088, 4.176, -1.374], [-6.264, 10.439, 0.0], [-10.439, 10.439, 0.0], [-2.088, 6.264, 0.0], [-6.264, 6.264, 0.0], [-10.439, 14.615, 0.0], [2.088, 6.264, 0.0], [-4.176, 10.439, 1.579], [-8.351, 10.439, 1.579], [0.0, 6.264, 1.579], [-4.176, 6.264, 1.579], [-8.351, 14.615, 1.579], [0.0, 2.088, 1.579], [-8.351, 8.351, 3.158], [-8.351, 12.527, 3.158], [-4.176, 4.176, 3.158], [-4.176, 8.351, 3.158], [0.0, 0.0, 3.158], [0.0, 4.176, 3.158], [-6.264, 12.527, 4.531], [-10.439, 12.527, 4.531], [-2.088, 8.351, 4.531], [-6.264, 8.351, 4.531], [2.088, 4.176, 4.531], [-2.088, 4.176, 4.531], [-6.246, 10.43, 5.89], [-10.412, 10.443, 5.876], [-2.039, 6.272, 5.926], [-6.297, 6.252, 5.882], [-10.461, 14.621, 5.894], [2.041, 6.267, 5.936], [-8.331, 10.375, 7.454], [-8.321, 14.569, 7.479], [-4.187, 10.387, 7.501], [-4.207, 6.21, 7.468], [0.018, 2.265, 7.568], [-0.018, 5.992, 7.638], [-4.214, 12.474, 9.06], [-8.14, 12.439, 9.024], [-4.423, 8.28, 9.082], [0.359, 0.028, 8.986], [1.956, 2.412, 9.606], [-2.139, 5.806, 9.501], [-2.044, 2.265, 9.568], [-0.513, 8.291, 9.244], [-6.185, 12.479, 10.568], [-10.073, 12.546, 10.589], [-6.444, 8.246, 10.6], [-4.761, 10.162, 11.562], [-2.632, 8.194, 10.87], [-8.059, 10.458, 11.621], [2.89, 4.322, 10.949], [-7.504, 14.799, 11.527], [-2.883, 4.119, 11.301], [-4.983, 6.108, 11.802], [-1.737, 6.264, 12.626], [1.37, 5.817, 12.661], [0.376, 1.031, 12.84], [-6.056, 12.648, 13.292], [-9.193, 12.929, 13.226], [-7.154, 7.918, 13.254], [-2.74, 8.909, 13.757], [2.249, 3.139, 14.226], [-0.727, 3.711, 13.946], [-3.823, 4.226, 14.21], [-5.331, 10.017, 14.703], [-8.33, 10.515, 14.801], [-7.273, 15.177, 14.646], [-6.538, 12.754, 16.383], [-3.546, 12.099, 16.272], [-9.603, 13.219, 16.237], [1.023, 5.768, 15.686], [-0.146, 1.133, 15.825], [-1.93, 6.498, 15.642], [-4.959, 6.906, 15.178], [-7.842, 15.417, 17.752], [-8.939, 10.789, 17.964], [1.597, 3.29, 17.419], [-0.178, 8.64, 17.394], [-1.386, 3.809, 16.936], [-3.21, 9.106, 16.906], [-5.966, 10.097, 17.686], [-7.198, 13.015, 19.494], [-4.265, 12.321, 19.198], [2.31, 0.887, 19.275], [0.311, 5.86, 18.766], [3.392, 5.48, 18.89], [-2.561, 6.716, 18.814], [-5.612, 7.148, 18.487]]}}], "notes_on_the_results": {"notes": ["in cells 1, 2, 3 and 4 the two interfaces together are rich in the semiconductor's anions, as the search could choose among a face's endings and add atoms; a real contact with fewer to draw on could have another barrier", "at electron barriers under 0.19 eV the Fermi level is inside r²SCAN's own conduction band, whose electrons may hold the barrier up", "in all of its cells the two crystals have mixed, so the interface isn't abrupt: the barrier there is that of the mixed layer found, and not of the contact's own crystal and face, and the interface energy includes the heat of that reaction, as far as this thin cell and short search let it go", "the search could add or remove atoms at the chemical potentials given, as if from a reservoir, and the interface energy includes what that gained; had the two crystals been their only source, with pure elements left over or the alloy's proportions shifted, the same cells would give −0.02 J/m², or less if those elements reacted in turn", "in cell 4 the thin contact has sheared, changed its structure or lost its order, as most atoms in its middle have left its crystal's sites, and the interface energy includes what that gained", "along (001) this ordered alloy is a stack of pure planes, and the search tried only three of each face's four endings, so which parent compound's layer meets the contact, and a surplus of up to a plane, may come from that limit or from only a slight preference"]}, "run_times": ["structure search with the learned potential PET-MAD, 4 runs (82 to 168 atoms): 503 to 915 s each on 16 vCPUs (AMD EPYC).", "r²SCAN relaxation in our DFT code, 4 runs (82 to 168 atoms): 93 to 270 s each on 16 vCPUs (AMD EPYC).", "r²SCAN single point in our DFT code (82 atoms): 385 s on 16 vCPUs (AMD EPYC).", "r²SCAN single point in our DFT code, 3 runs (145 to 168 atoms): 181 to 220 s each on 16 vCPUs (AMD EPYC)."]}